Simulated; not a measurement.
{"formula": "CdGeAsP", "space_group": "I2_12_12_1", "property": "surface energy and band edges", "of": {"face": "(0 1 1)", "terminations": ["As, with Cd at 0.60 Å beneath it as cut", "Cd, with P at 0.89 Å beneath it as cut"]}, "method": {"name": "r²SCAN on a slab", "program": "dft"}, "notes": ["The cut breaks 5.5 Cd–P (2.58 Å), 2.7 Cd–As (2.63 Å) and 2.7 Ge–As (2.43 Å) bonds per nm², for the two new faces together.", "The slab's two sides differ, so its energy and stress are their means, and any pair of numbers is in the order of the terminations.", "The slab is bare and stoichiometric. A learned potential (PET-OMat) chose its cut."], "caution": "Some of these results are doubtful; see the notes after them.", "values": {"mean_surface_energy_J_per_m2": null, "ionisation_energy_eV": null, "electron_affinity_eV": null}, "structure": {"cell": {"a": 5.821, "b": 5.907, "c": 11.077}, "sites": [["Cd", "4c", 0, 0.25, 0.1162], ["Ge", "4c", 0, 0.25, 0.622], ["As", "4a", 0.2748, 0, 0.25], ["P", "4b", 0.25, 0.5369, 0]], "relaxed_in": "r²SCAN", "starting_structure": "a calculated one from the Materials Project", "slab": {"atoms": 32, "thickness_A": 20.8, "surface_cell": {"a": 5.82, "b": 6.92, "gamma": 65.1}}}, "ground_state": {"method": "r²SCAN", "program": "dft", "energy_above_hull_meV_per_atom": 6, "magnetic_order": "none"}, "notes_on_the_results": {"notes": ["As cut, the slab has an electric field inside, from a polar cut or from charge that passes between its sides, and it wasn't relaxed. Another termination of this face needn't have one. Such a field tilts a slab's levels, and makes its energy depend on its thickness. So its figures are unreliable, and none is given as a value.", "The remaining notes are on the crystal's structure and ground state.", "At its size, the gap in r²SCAN is typically 20 to 40% too narrow, by our tests, and can be under half the real one."], "on_the_method": {"known_error": "None applies, since it gives no value."}}, "run_times": {"this_property": ["The learned potential PET-OMat, first guess at the structure, which DFT may not use (8 atoms): 11 s on 4 vCPUs (Intel Xeon).", "The learned potential PET-OMat, screening and relaxations of candidate slabs, 4 runs (at most 128 atoms): from 55 s (1 face) to 5.6 min (14 faces) on 16 vCPUs, summing to 8.7 min.", "r²SCAN single point, 25 runs: from 20 s (16 atoms, 112 k-points) to 3.9 min (64 atoms, 48 k-points, cell with vacuum) on 16 vCPUs (AMD EPYC), summing to 30 min.", "r²SCAN single point, 4 runs: from 16 s (8 atoms, 175 k-points) to 45 s (16 atoms, 105 k-points) on 4 vCPUs (AMD EPYC), summing to 2.1 min.", "r²SCAN relaxation in a fixed cell, 8 runs (cell with vacuum): from 37 s (24 atoms, 16 k-points, 6 steps) to 3.4 min (64 atoms, 12 k-points, 8 steps) on 16 vCPUs (AMD EPYC), summing to 13 min.", "r²SCAN single point with band energies, 4 runs (cell with vacuum): from 1.7 min (40 atoms, 25 k-points, bands at 20 k-points) to 3.1 min (64 atoms, 15 k-points, bands at 17 k-points) on 16 vCPUs (AMD EPYC), summing to 9.9 min.", "r²SCAN single point with band energies, 2 runs (8 atoms, bands at 1 k-point): 8 s (75 k-points) and 11 s (5×5×5 k-mesh) on 4 vCPUs (AMD EPYC).", "HSE06 single point with band energies (8 atoms, 75 k-points, bands at 3 k-points): 33 s on 16 vCPUs (AMD EPYC).", "HSE06 single point, 3 runs (cell with vacuum): from 7.5 min (24 atoms, 9 k-points) to 93 min (48 atoms, 6 k-points) on 16 vCPUs (AMD EPYC), summing to 2.8 h.", "Together these used 61 vCPU-hours.", "These runs were for 6 cuts of its faces together."]}}